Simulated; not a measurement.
{"formula": "BiS2", "space_group": "P2_1", "property": "Seebeck coefficient against doping and temperature", "of": {"carriers": "holes"}, "method": {"name": "Boltzmann equation at a constant relaxation time, on r²SCAN's bands with spin–orbit coupling and without rVV10", "program": "The DFT code and BoltzTraP2 26.3.1", "known_error": "In our tests on 18 doped crystals with gaps under 1 eV in r²SCAN, it missed 76 measured coefficients by 24 μV/K in the median, and nine in ten by under 100. Our checks add no k-points between the lines that a note describes, so a value can occasionally be off by several times what they show, above all where many bands cross near an edge, as in a supercell."}, "notes": ["Each mass is that of one parabolic band with as many holes and the same conductivity or Seebeck coefficient. Those are of the holes alone, and count the undoped crystal's own among them.", "The values without an axis are for grains of all orientations side by side. In so low a symmetry the axes are the conductivity's principal ones, which are found anew at each doping and temperature.", "While one sign of carrier conducts, the coefficient depends on how the relaxation time changes with energy, and not on its length. The second set of values has scattering in proportion to the density of states, which in doped crystals missed measurements by more, nearly always falling short, and sometimes had the wrong sign.", "The highest power factor is sought among the dopings of 10¹⁷ to 10²¹ per cm³ that give the coefficient the carriers' own sign, and leave the Fermi level within 0.5 eV of the gap.", "Doping only moves the Fermi level in the static crystal's bands, which is crude at 10²¹ per cm³. Phonon drag and polarons are left out, and whether the crystal can be so doped or so heated isn't calculated.", "The remaining notes are on the crystal's structure and ground state.", "Without spin–orbit coupling, the gap in r²SCAN+rVV10 of a compound of Pb, Bi or Po can be far wider than the real one, as it is in PbTe and Bi₂Te₃.", "With spin–orbit coupling a gap in r²SCAN+rVV10 is usually too narrow, so it needn't be nearer the real one than the gap without."], "caution": "Some of these results are doubtful; see the notes after them.", "values": {"net_doping_per_cm3": [1e+18, 1e+19, 1e+20, 1e+21], "seebeck_coefficient_microvolt_per_K": {"300 K": [587, 392, 215, 72], "600 K": [665, 496, 301, 121], "900 K": [-47, 439, 345, 156]}, "seebeck_coefficient_with_scattering_by_density_of_states_microvolt_per_K": {"300 K": [463, 270, 116, 27], "600 K": [388, 399, 213, 60], "900 K": [-368, -4, 264, 96]}, "seebeck_coefficient_by_axis_microvolt_per_K": {"best conducting": {"300 K": [569, 374, 199, 62], "600 K": [646, 479, 285, 146], "900 K": [-161, 422, 332, 176]}, "second": {"300 K": [596, 400, 217, 90], "600 K": [675, 490, 294, 107], "900 K": [-58, 418, 368, 146]}, "third": {"300 K": [612, 416, 239, 65], "600 K": [680, 525, 330, 108], "900 K": [218, 486, 334, 141]}}, "conductivity_over_relaxation_time_1e18_per_ohm_m_s": {"300 K": [0.036, 0.36, 3.5, 29], "600 K": [0.029, 0.29, 2.8, 23], "900 K": [0.14, 0.24, 2.1, 18]}, "conductivity_over_relaxation_time_by_axis_1e18_per_ohm_m_s": {"best conducting": {"300 K": [0.049, 0.48, 4.5, 31], "600 K": [0.034, 0.33, 3.2, 24], "900 K": [0.17, 0.27, 2.3, 20]}, "second": {"300 K": [0.034, 0.34, 3.4, 27], "600 K": [0.028, 0.27, 2.7, 24], "900 K": [0.16, 0.25, 2.1, 18]}, "third": {"300 K": [0.026, 0.26, 2.6, 27], "600 K": [0.026, 0.25, 2.5, 21], "900 K": [0.082, 0.21, 1.9, 15]}}, "undoped_seebeck_coefficient_microvolt_per_K": {"300 K": null, "600 K": -162, "900 K": -157}, "undoped_seebeck_coefficient_with_scattering_by_density_of_states_microvolt_per_K": {"300 K": null, "600 K": -549, "900 K": -374}, "undoped_seebeck_coefficient_by_axis_microvolt_per_K": {"best conducting": {"300 K": null, "600 K": -193, "900 K": -260}, "second": {"300 K": null, "600 K": -298, "900 K": -161}, "third": {"300 K": null, "600 K": 167, "900 K": 104}}, "undoped_conductivity_over_relaxation_time_1e18_per_ohm_m_s": {"300 K": null, "600 K": 0.0082, "900 K": 0.15}, "undoped_conductivity_over_relaxation_time_by_axis_1e18_per_ohm_m_s": {"best conducting": {"300 K": null, "600 K": 0.01, "900 K": 0.19}, "second": {"300 K": null, "600 K": 0.0096, "900 K": 0.17}, "third": {"300 K": null, "600 K": 0.0049, "900 K": 0.079}}, "undoped_carriers_of_each_sign_per_cm3": {"300 K": 33000000000000.0, "600 K": 9.7e+16, "900 K": 2.1e+18}, "fermi_level_below_the_valence_band_top_eV": {"300 K": [-0.09, -0.03, 0.04, 0.15], "600 K": [-0.27, -0.15, -0.03, 0.12], "900 K": [-0.41, -0.3, -0.12, 0.08]}, "conductivity_mass_in_electron_masses": {"300 K": [0.78, 0.78, 0.8, 0.99], "600 K": [0.98, 0.99, 1.0, 1.2], "900 K": [1.3, 1.3, 1.3, 1.6]}, "seebeck_mass_in_electron_masses": {"300 K": [2.1, 2.1, 2.4, 2.5], "600 K": [2.4, 2.4, 2.4, 2.3], "900 K": [2.3, 2.3, 2.3, 2.1]}, "highest_power_factor_over_relaxation_time_1e10_W_per_m_K2_s": {"300 K": 21, "600 K": 38, "900 K": 44}, "doping_at_that_power_factor_per_cm3": {"300 K": 4e+20, "600 K": 5e+20, "900 K": 7e+20}, "seebeck_coefficient_at_that_power_factor_microvolt_per_K": {"300 K": 133, "600 K": 172, "900 K": 186}, "gap_of_these_bands_eV": 0.68}, "structure": {"cell": {"a": 4.028, "b": 10.156, "c": 7.313, "beta": 106.03}, "sites": [["Bi", "2a", 0.0583, 0, 0.1192], ["Bi", "2a", 0.2796, 0.7647, 0.5584], ["S", "2a", 0.0838, 0.2538, 0.1693], ["S", "2a", 0.2958, 0.509, 0.591], ["S", "2a", 0.37, 0.2277, 0.7403], ["S", "2a", 0.4186, 0.0368, 0.8396]], "relaxed_in": "r²SCAN+rVV10", "starting_structure": "a guess, made by putting other elements into another crystal's structure, and relaxing or resizing it with learned potentials"}, "ground_state": {"method": "r²SCAN+rVV10", "program": "dft", "energy_above_hull_meV_per_atom": 22, "magnetic_order": "none"}, "notes_on_the_results": {"notes": ["The undoped crystal's own electrons and holes change the coefficient by 10 μV/K or more up to 10¹⁸ per cm³ at 600 K and up to 10¹⁹ at 900 K, and the second set's often at heavier doping and lower temperature too. Those values, of which some even have their sign reversed, hang on the gap, and on giving electrons and holes the same relaxation time. r²SCAN usually makes a gap too narrow. HSE06 gives these bands a gap of 0.96 eV.", "The bands have a gap of 0.68 eV, against a gap of 1.18 eV without spin–orbit coupling.", "Within 0.3 eV of their top, the valence bands have maxima at a point near k = (0.42, 0, −0.2) (2 valleys, in one spin–orbit branch), at a point near k = (0.42, 0, −0.2) (2 valleys, in one spin–orbit branch, 0.03 eV lower), at a point near k = (0, 0, 0.12) (2 valleys, 0.07 eV lower), at a point near k = (0.15, 0, −0.57) (2 valleys, in one spin–orbit branch, 0.21 eV lower) and further off at other points. Here k is in the reciprocal axes of the conventional cell. Valleys with a barrier of under 15 meV between them count as one. Where the coupling parts the spins, a valley that is named for a point may lie beside it. Where two bands cross, the interpolation can make the crossing look like a valley.", "The sums count the calculated bands' states within 1.2 eV of the band edges, with BoltzTraP2's limit on the Fermi function's argument (fd._FD_XMAX) set to 60. For the second set, our script finds the mean squared velocity at each energy in bins of 0.005 meV, on up to eight randomly shifted k-meshes.", "BoltzTraP2 interpolated the bands from 1,209 k-points that symmetry leaves distinct, and misses further points near the edges by about 1 meV. The crystal's lattice planes lie up to 10.2 Å apart, so each k-point near a band edge was put on a line of 12 across the zone, at right angles to those planes. As a check, the sums were repeated with lines of half as many, and with a Fourier series that is smoother from one line to the next, each time with other random shifts. That changes the given tables of Seebeck coefficients and conductivities by 4% or less, with a coefficient's size taken as at least 86 μV/K and at most 500. Any that it changes by over 5%, or doesn't give, is null, as is an axis's coefficient wherever its conductivity is. So is any mass or power factor that rests on one, or itself changes by over 10%, or whose best doping isn't settled.", "The undoped values hang on the gap, and the coefficient above all on the assumption that electrons and holes have the same relaxation time. At 300 and 600 K they hold only for a perfect crystal, since a real one's defects can outnumber so few carriers.", "The remaining notes are on the crystal's structure and ground state.", "The crystal's structure is within 0.1 Å of space group Cmc2_1.", "Another structure of this formula, one from the Materials Project in space group C2/m, lies 11 meV per atom below the crystal."]}, "run_times": {"this_property": ["r²SCAN single point, 2 runs (12 atoms): 14 s (40 k-points) and 28 s (150 k-points) on 4 vCPUs (AMD EPYC).", "r²SCAN single point with band energies (12 atoms, 40 k-points, bands at 89 k-points): 11 s on 16 vCPUs (AMD EPYC).", "r²SCAN single point with band energies, 2 runs (12 atoms, 40 k-points): 19 s (bands at 21 k-points) and 20 s (bands at 27 k-points) on 4 vCPUs (AMD EPYC).", "r²SCAN+SOC single point with band energies, 3 runs (12 atoms, 40 k-points): from 29 s (bands at 52 k-points) to 79 s (bands at 205 k-points) on 16 vCPUs (AMD EPYC), summing to 2.9 min.", "r²SCAN+SOC single point with band energies, 4 runs (12 atoms, 40 k-points): from 2.4 min (bands at 193 k-points) to 2.9 min (bands at 192 k-points) on 16 vCPUs (Intel Xeon), summing to 11 min.", "BoltzTraP2, band interpolation and Boltzmann transport, 3 runs (12 atoms, 18 bands): from 36 s (932 irreducible k-points) to 39 s (1,209 irreducible k-points) on 4 vCPUs (AMD EPYC), summing to 1.9 min.", "BoltzTraP2, band interpolation and search for valleys (12 atoms, 18 bands, 445 irreducible k-points): 4 s on 4 vCPUs (AMD EPYC).", "Together these used 4.0 vCPU-hours."]}}